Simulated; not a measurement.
{"title": "On bare bixbyite In₂O₃(111), one In atom takes 3 dmae", "sort": "removal by an acid", "process": "A model of a step in thermal atomic layer etching. Materials and reagents are varied systematically, so this pair needn't be a known or workable etch.", "surface": "bare bixbyite In₂O₃(111). The reacting atom is one of the top In atoms, chosen for its low coordination. It starts with 5 O as neighbours.", "notation": "Each energy is that of its equation's right side less the left, so it's negative where energy is released. What isn't in square brackets is a gas. dmae is 2-dimethylaminoethoxide.", "series": [{"series": "On oxides, a metal atom takes 3 dmae", "what_changes": "the surface", "here": "bare bixbyite In₂O₃(111)"}, {"series": "On the (111) face of a bixbyite oxide, a metal atom takes 3 dmae", "what_changes": "the compound", "here": "In₂O₃"}, {"series": "On bare bixbyite In₂O₃(111), one In atom takes 3 of an anionic ligand", "what_changes": "the ligand", "here": "dmae"}, {"series": "On bare bixbyite In₂O₃(111), one In atom takes one dmae after another", "what_changes": "their number", "here": 3}, {"series": "On oxides, a metal atom takes as many dmae as its valence", "what_changes": "the surface", "here": "bare bixbyite In₂O₃(111)"}], "method": {"slab": "The slab was cut from the bulk crystal, with 3 trilayers, of which the lowest is held. Its back is bare and relaxed. For this record DFT relaxed all but the 40 held atoms of the slab's 120 (In₄₈O₇₂), in a periodic cell of 14.32 by 14.32 Å at 120° (1.78 nm²) that is 27.5 Å high.", "dft": "Plane-wave PAW DFT in our DFT code, with a cutoff of 570 eV (around which the plane waves fade out), the Γ point alone, Gaussian smearing of 0.02 eV and a dipole correction. Each gas is one molecule in a box, at the same cutoff. Structures were converged on r²SCAN+rVV10's own forces, to 0.03 eV/Å unless a doubt says otherwise, by our optimiser, in which a learned potential only chooses the next point. Each energy is then a single point with a search for lower electronic states, magnetic ones included. The values in HSE06-D3(BJ), rev-vdW-DF2, RPBE and ωB97M-V are such single points on r²SCAN+rVV10's structures, and not those methods' own minima or saddles. RPBE has no dispersion term, so can put a state that dispersion binds, as it does a large adsorbed molecule, far too high.", "search": "Each changed surface was searched with the potential PET-MAD-S 1.6, learned from r²SCAN without spin, with D3(BJ) added, in 480 to 672 relaxations from random starts, short hot dynamics, ligands placed anew, hops of anions and hops of protons. Only forms in which every ligand is whole and bonded to the reacting atom, and no other metal atom has moved by over 1.6 Å, were counted. Those counts include a deeper search, from new starts and with more moves of anions, for the surface with 2 dmae on its In atom and 2 H on its O atoms, the surface with 3 dmae on its In atom and 3 H on its O atoms and the surface without its In atom and with 3 H in its place. The vacancy was also searched without the limit on moves, which gained 0.1 eV at most. More starts were then made from these states' forms and their relatives' (with other ligands, or more or fewer, on this slab or a like one), and most were first relaxed and ranked with a second learned potential. Such a start led DFT to the given form of [the surface with 2 dmae on its In atom and 2 H on its O atoms]. This record's counts and times leave out that ranking, and the starts that weren't kept. Molecules' shapes and spins were searched with the learned potential OrbMol-v2. DFT relaxed the lowest one or few of each, and its own lowest is given. A lower form may exist.", "crystal": "The bulk crystal is In₂O₃ in the space group Ia-3, relaxed in r²SCAN+rVV10, with a 3×3×3 mesh of k-points."}, "known_errors": ["This sort missed our check against whether acetylacetone etches oxide powders continuously, a little or not at all, which tests only an order. Over 9 cases, the energy of an atom's whole removal from one flat face in r²SCAN+rVV10 put 7 of 20 like pairs (35%) in the measured order, where the mark was 75% and chance gives 50%. So these energies alone don't tell which oxides an acid etches. No other acid was tested. Split afterwards, 4 of 6 pairs of one valence were right, but only 3 of the other 14. The likely reason is that these energies lack the entropy of the gas that is used up, and so favour a metal that takes more ligands.", "A search with twice the effort and another seed led DFT to a form of one of the changed surfaces over 0.1 eV lower in 11 of 46 repeated cases (by up to 1.33 eV). Those repeats were made without any deeper search. On halides, slabs with 1.5 to 2.1 times the atoms changed 12 cases' energies by 0.076 eV on average (2.1% of their mean size), and by at most 0.22. VASP, on the same structures and where it found the same total moments, changed 26 cases' energies by 0.035 eV on average (1.3% of their mean size), and by at most 0.18. A finer k-mesh changed 24 cases' energies by 0.007 eV on average (0.2% of their mean size), and by at most 0.08.", "With two or more ligands on the atom, one search alone can miss a far lower form. ", "Molecules and crystals passed our check of the changes between like cases, against measured or tabulated enthalpies, which include the vibrations that these energies lack. r²SCAN+rVV10's mean errors, with their shares of the enthalpies' mean size, were 0.17 eV (5%) for 19 sublimations of halides, 0.10 eV (9%) for 13 gaseous dimers and adducts, 0.31 eV (33%) for 9 gas reactions that each exchange two to four F for Cl (half of it from InF₃ alone) and 0.33 eV (35%) for 4 reactions that form gaseous acetylacetonates. In the first two groups its values mostly lie above the enthalpies. On r²SCAN+rVV10's structures the four shares were 4, 8, 50 and 52% in HSE06-D3(BJ); 11, 10, 39 and 46% in rev-vdW-DF2; 43, 42, 41 and 53% in RPBE; 4, 5, 35 and 24% in ωB97M-V.", "Energies are electronic ones, extrapolated to no smearing, with no zero-point, thermal or entropy terms and no spin–orbit coupling. They hold for this slab and coverage, and the slab's size wasn't varied for this case.", "These are differences between minima. No barrier was calculated, nor any decomposition of the ligands, and each gas is the one written molecule, though some would condense or form larger ones."], "doubts": ["Some of these results are doubtful; see the notes after them."], "values": [{"quantity": "energy to take up the last ligand from its acid", "definition": "[the surface with 2 dmae on its In atom and 2 H on its O atoms] + Hdmae → [the surface with 3 dmae on its In atom and 3 H on its O atoms]", "eV": {"r²SCAN+rVV10": -0.43, "HSE06-D3(BJ)": -0.35, "rev-vdW-DF2": -0.31, "RPBE": 1.08}, "agreement": "The 3 methods with dispersion agree on the sign, and span 0.12 eV, or 28% of r²SCAN+rVV10's value. RPBE, without dispersion, has the opposite sign to r²SCAN+rVV10."}, {"quantity": "energy for the atom to leave with its ligands", "definition": "[the surface with 3 dmae on its In atom and 3 H on its O atoms] → [the surface without its In atom and with 3 H in its place] + In(dmae)₃", "eV": {"r²SCAN+rVV10": 4.04, "HSE06-D3(BJ)": 3.96, "rev-vdW-DF2": 3.16, "RPBE": -0.17, "ωB97M-V": 4.12}, "agreement": "The 4 methods with dispersion agree on the sign, and span 0.96 eV, or 24% of r²SCAN+rVV10's value. RPBE, without dispersion, has the opposite sign to r²SCAN+rVV10."}, {"quantity": "energy of the whole removal from this site", "definition": "[the starting surface] + 3 Hdmae → [the surface without its In atom and with 3 H in its place] + In(dmae)₃", "eV": {"r²SCAN+rVV10": -0.38, "HSE06-D3(BJ)": -0.12, "rev-vdW-DF2": -0.23, "RPBE": 0.75, "ωB97M-V": -0.33}, "agreement": "The 4 methods with dispersion agree on the sign, and span 0.26 eV, or 68% of r²SCAN+rVV10's value. RPBE, without dispersion, has the opposite sign to r²SCAN+rVV10."}, {"quantity": "energy of the whole removal from the bulk crystal", "definition": "[one In atom's share of the bulk crystal] + 3 Hdmae → In(dmae)₃ + 1.5 H₂O", "eV": {"r²SCAN+rVV10": 0.86, "HSE06-D3(BJ)": 1.02, "rev-vdW-DF2": 0.69, "RPBE": 1.07, "ωB97M-V": 0.85}, "agreement": "The 4 methods with dispersion agree on the sign, and span 0.33 eV, or 38% of r²SCAN+rVV10's value. RPBE, without dispersion, has the same sign as r²SCAN+rVV10."}], "notes": ["In the search for the surface with 2 dmae on its In atom and 2 H on its O atoms, the learned potential met a form 1.21 eV below the given one, in which a ligand was no longer bonded to the reacting atom, and which DFT didn't calculate. That form was passed over, so the state may be metastable.", "With 2 dmae, 1 of the surface's own O has changed site. That state's energy includes this, on which the methods can differ much.", "In the search for the surface with 3 dmae on its In atom and 3 H on its O atoms, the learned potential met a form 0.63 eV below its own lowest, in which a ligand broke up or bonded to another atom than a metal's, and which DFT didn't calculate. That form was passed over, so the state may be metastable."], "states": {"about": "All of these are r²SCAN+rVV10's, unless a key names another method. An atom's number is its place in the cell, and a bonded neighbour is any atom within about 1.3 times the sum of the covalent radii. A slab's gap and edges are those of the whole thin slab at its k-points, surface states and underside included, so they aren't the material's own. Where a molecule has no bound empty level, its LUMO is a state of its box. The dipole is the whole cell's, and is positive where its positive end is on top. Numbers differ from state to state. Positions are those of the reacting atom, its ligands and their bonded neighbours, or of the atoms around a vacancy, with the vacuum along +z.", "each": [{"state": "the starting surface", "formula": "In₄₈O₇₂", "bonded_neighbours_Å": {"In107": "O116 2.10, O78 2.13, O109 2.13, O110 2.15, O89 2.30"}, "bonds_that_tie_it_to_the_surface_Å": {"In107": [2.1, 2.13, 2.13, 2.15, 2.3]}, "bader_charges_e": {"In107": 1.91}, "gap_eV": {"r²SCAN+rVV10": 1.42, "HSE06-D3(BJ)": 2.39}, "band_edges_from_the_vacuum_eV": {"r²SCAN+rVV10": {"highest_filled": -6.51, "lowest_empty": -5.09}, "HSE06-D3(BJ)": {"highest_filled": -7.19, "lowest_empty": -4.8}}, "dipole_e_Å": 0.0, "positions_Å": "O78 5.51 3.12 10.99; O89 3.23 4.23 12.35; In107 5.17 3.21 13.09; O109 6.97 2.15 13.48; O110 5.53 5.29 13.48; O116 3.66 1.83 13.58"}, {"state": "the surface with 2 dmae on its In atom and 2 H on its O atoms", "formula": "In₄₈C₈H₂₂N₂O₇₄", "other_starts_relaxed_by_dft_lie_higher_by_eV": [0.56, 1.1, 1.1, 1.11, 1.12], "bonded_neighbours_Å": {"In107": "O139 2.09, O116 2.14, O110 2.15, O78 2.20, O89 2.26, O123 2.39", "H121": "O109 0.96", "H122": "O120 0.96"}, "bonds_that_tie_it_to_the_surface_Å": {"In107": [2.14, 2.15, 2.2, 2.26]}, "ligands'_bonds_to_metal_atoms_Å": ["dmae: O123–In99 2.47, O123–In106 2.26, O123–In107 2.39, N126–In99 2.36", "dmae: O139–In107 2.09, N142–In102 2.43"], "rise_from_its_starting_place_Å": 0.17, "bader_charges_e": {"In107": 1.97, "O123": -1.19, "N126": -1.07, "O139": -1.22, "N142": -1.05, "sum over the ligands": -1.2}, "gap_eV": {"r²SCAN+rVV10": 1.02, "HSE06-D3(BJ)": 2.02}, "dipole_e_Å": 1.12}, {"state": "the surface with 3 dmae on its In atom and 3 H on its O atoms", "formula": "In₄₈C₁₂H₃₃N₃O₇₅", "other_starts_relaxed_by_dft_lie_higher_by_eV": [0.35], "bonded_neighbours_Å": {"In107": "O139 2.06, O110 2.15, O116 2.21, O89 2.27, O121 2.31, O156 2.50", "H137": "O116 0.98", "H138": "O109 0.99", "H155": "O120 1.04"}, "bonds_that_tie_it_to_the_surface_Å": {"In107": [2.15, 2.21, 2.27]}, "ligands'_bonds_to_metal_atoms_Å": ["dmae: O121–In105 2.15, O121–In107 2.31", "dmae: O139–In107 2.06, N142–In99 2.42", "dmae: O156–In102 2.16, O156–In107 2.50, N159–In94 2.49"], "rise_from_its_starting_place_Å": 1.0, "bader_charges_e": {"In107": 1.97, "O121": -1.21, "N124": -1.06, "O139": -1.19, "N142": -1.05, "O156": -1.22, "N159": -1.04, "sum over the ligands": -1.8}, "gap_eV": {"r²SCAN+rVV10": 1.29, "HSE06-D3(BJ)": 2.3}, "band_edges_from_the_vacuum_eV": {"r²SCAN+rVV10": {"highest_filled": -5.17, "lowest_empty": -3.88}, "HSE06-D3(BJ)": {"highest_filled": -5.92, "lowest_empty": -3.61}}, "dipole_e_Å": 1.11, "positions_Å": "O89 3.24 4.03 12.37; In94 -0.31 6.08 12.78; In99 7.02 0.11 12.96; In102 3.57 6.23 12.97; In105 1.66 2.84 13.12; In107 4.62 3.50 14.09; O109 7.04 2.37 13.20; O110 5.47 5.39 13.51; O116 4.58 1.64 12.91; O120 1.72 -1.01 13.96; O121 2.86 2.17 14.77; C122 2.49 2.23 16.14; C123 1.38 1.28 16.56; N124 1.66 -0.16 16.42; C125 2.86 -0.57 17.14; C126 0.49 -0.92 16.86; H127 3.40 2.08 16.73; H128 2.14 3.24 16.40; H129 1.16 1.50 17.62; H130 0.48 1.50 15.97; H131 3.73 -0.07 16.72; H132 2.99 -1.65 17.03; H133 2.79 -0.33 18.21; H134 0.68 -1.99 16.72; H135 -0.38 -0.64 16.26; H136 0.27 -0.74 17.93; H137 4.80 2.09 12.07; H138 6.60 2.68 12.37; O139 5.50 3.19 15.92; C140 6.68 2.46 16.07; C141 6.41 0.95 15.98; N142 7.46 0.08 15.34; C143 8.81 0.44 15.79; C144 7.20 -1.31 15.76; H145 7.44 2.75 15.34; H146 7.10 2.69 17.06; H147 6.23 0.55 16.99; H148 5.49 0.80 15.40; H149 9.11 1.43 15.45; H150 9.52 -0.29 15.40; H151 8.87 0.41 16.88; H152 7.89 -1.98 15.24; H153 6.18 -1.57 15.50; H154 7.36 -1.41 16.84; H155 1.76 -0.68 14.94; O156 2.81 5.13 14.67; C157 2.56 5.87 15.83; C158 1.41 6.87 15.68; N159 0.10 6.33 15.23; C160 -0.22 5.05 15.89; C161 -0.93 7.31 15.59; H162 2.34 5.19 16.66; H163 3.43 6.46 16.13; H164 1.27 7.33 16.67; H165 1.70 7.66 14.99; H166 0.48 4.28 15.57; H167 -1.22 4.75 15.61; H168 -0.15 5.16 16.99; H169 -1.90 6.97 15.23; H170 -0.69 8.27 15.13; H171 -0.97 7.45 16.68"}, {"state": "Hdmae", "formula": "C₄H₁₁NO", "bonded_neighbours_Å": {"H1": "O2 0.97"}, "bader_charges_e": {"H1": 0.57, "O2": -1.14, "N5": -1.05}}, {"state": "the surface without its In atom and with 3 H in its place", "formula": "In₄₇H₃O₇₂", "other_starts_relaxed_by_dft_lie_higher_by_eV": [0.07, 0.17], "bonded_neighbours_Å": {"H120": "O108 1.00", "H121": "O109 0.97", "H122": "O115 0.96", "O108": "H120 1.00, In106 2.19, In99 2.20", "O78": "In60 2.15, In55 2.18, In63 2.21", "O89": "In102 2.10, In105 2.11, In63 2.19", "O109": "H121 0.97, In104 2.14, In102 2.18", "O115": "H122 0.96, In93 2.16, In105 2.16"}, "gap_eV": {"r²SCAN+rVV10": 1.46, "HSE06-D3(BJ)": 2.44}, "dipole_e_Å": 0.03, "positions_Å": "O78 5.58 3.09 11.04; O89 3.15 4.25 12.43; O108 6.95 2.18 13.29; O109 5.50 5.57 13.58; O115 3.37 1.67 13.91; H120 6.40 2.57 12.55; H121 5.46 4.63 13.36; H122 4.22 2.13 13.91"}, {"state": "In(dmae)₃", "formula": "InC₁₂H₃₀N₃O₃", "other_starts_relaxed_by_dft_lie_higher_by_eV": [0.06], "bonded_neighbours_Å": {"In1": "O2 2.06, O18 2.08, O34 2.09, N21 2.43, N37 2.46, N5 2.53"}, "bader_charges_e": {"In1": 1.86, "O2": -1.2, "N5": -1.07, "O18": -1.2, "N21": -1.07, "O34": -1.22, "N37": -1.07}, "homo_lumo_gap_eV": {"r²SCAN+rVV10": 4.64, "HSE06-D3(BJ)": 5.15}, "positions_Å": "In1 9.51 10.42 8.68; O2 10.76 9.74 7.18; C3 11.97 9.15 7.53; C4 12.64 9.83 8.73; N5 11.70 9.94 9.85; C6 11.53 8.65 10.52; C7 12.10 10.93 10.84; H8 11.85 8.07 7.75; H9 12.67 9.21 6.69; H10 13.55 9.29 9.03; H11 12.92 10.84 8.44; H12 11.27 7.88 9.80; H13 10.73 8.75 11.26; H14 12.45 8.35 11.03; H15 11.29 11.04 11.57; H16 12.29 11.89 10.36; H17 13.02 10.62 11.36; O18 8.88 10.51 10.65; C19 7.88 9.61 11.01; C20 7.15 9.00 9.81; N21 8.10 8.44 8.83; C22 8.67 7.18 9.31; C23 7.46 8.21 7.53; H24 7.12 10.10 11.63; H25 8.29 8.79 11.64; H26 6.60 9.79 9.29; H27 6.44 8.22 10.15; H28 7.89 6.40 9.36; H29 9.10 7.31 10.30; H30 9.45 6.85 8.62; H31 6.67 7.44 7.62; H32 7.04 9.14 7.17; H33 8.21 7.86 6.82; O34 7.83 11.12 7.66; C35 7.71 12.49 7.52; C36 9.07 13.14 7.29; N37 10.02 12.80 8.38; C38 11.37 13.15 7.92; C39 9.69 13.52 9.61; H40 7.09 12.75 6.65; H41 7.22 12.96 8.40; H42 9.00 14.23 7.20; H43 9.49 12.73 6.37; H44 11.42 14.21 7.61; H45 11.64 12.52 7.08; H46 12.09 13.01 8.73; H47 10.42 13.28 10.38; H48 9.69 14.61 9.44; H49 8.71 13.21 9.97"}, {"state": "H₂O", "formula": "H₂O", "bonded_neighbours_Å": {"H1": "O2 0.96"}, "bader_charges_e": {"H1": 0.57, "O2": -1.14}}]}, "notes_on_the_results": {"doubts": ["In the surface with 2 dmae on its In atom and 2 H on its O atoms the ligands come within 2.8 Å of their periodic images, so its energy is that of a crowded layer.", "In the surface with 3 dmae on its In atom and 3 H on its O atoms the ligands come within 2.6 Å of their periodic images, so its energy is that of a crowded layer."]}, "run_times": ["r²SCAN+rVV10 relaxation in our DFT code, with the learned potential PET-MAD choosing the steps, 17 runs (120 to 171 atoms): 43 to 518 s each on 16 vCPUs (AMD EPYC, AMD EPYC 9755, Intel Xeon).", "r²SCAN+rVV10 single point in our DFT code, with a search for lower electronic states, 17 runs (120 to 171 atoms): 70 to 380 s each on 16 vCPUs (AMD EPYC, AMD EPYC 9755, Intel Xeon).", "search for low forms with the learned potential PET-MAD and D3(BJ), 8 runs (122 to 171 atoms): 1,105 to 5,492 s each on 16 vCPUs (AMD EPYC, Intel Xeon).", "search for low forms with the learned potential PET-MAD and D3(BJ), 2 runs (120 to 122 atoms): 1,525 to 2,192 s each on 32 vCPUs (AMD EPYC).", "rev-vdW-DF2 single point in our DFT code, with a search for lower electronic states, 5 runs (120 to 171 atoms): 56 to 162 s each on 16 vCPUs (AMD EPYC, AMD EPYC 9755, Intel Xeon).", "RPBE single point in our DFT code, with a search for lower electronic states, 5 runs (120 to 171 atoms): 35 to 126 s each on 16 vCPUs (AMD EPYC, AMD EPYC 9755, Intel Xeon 6975P-C).", "HSE06-D3(BJ) single point in our DFT code, with a search for lower electronic states, 3 runs (120 to 154 atoms): 15 to 22 s each on one H100.", "ωB97M-V single point in our DFT code, with a search for lower electronic states, 2 runs (120 to 122 atoms): 31 to 50 s each on one H200.", "HSE06-D3(BJ) single point in our DFT code, with a search for lower electronic states (171 atoms): 727 s on 16 vCPUs (AMD EPYC 9755).", "ωB97M-V single point in our DFT code, with a search for lower electronic states (171 atoms): 2,673 s on 16 vCPUs (Intel Xeon).", "search for a molecule's low forms with the learned potential OrbMol-v2, 3 runs (3 to 49 atoms): 8 to 276 s each on 8 vCPUs (AMD EPYC).", "r²SCAN+rVV10 relaxation of a molecule in our DFT code, with the learned potential OrbMol-v2 choosing the steps, 4 runs (3 to 49 atoms): 14 to 161 s each on 16 vCPUs (AMD EPYC, Intel Xeon).", "r²SCAN+rVV10 single point of a molecule in our DFT code, with a search for lower electronic states, 2 runs (3 to 17 atoms): 32 to 51 s each on 8 vCPUs (AMD EPYC).", "rev-vdW-DF2 single point of a molecule in our DFT code, with a search for lower electronic states, 2 runs (3 to 17 atoms): 18 to 31 s each on 8 vCPUs (AMD EPYC).", "RPBE single point of a molecule in our DFT code, with a search for lower electronic states, 2 runs (3 to 17 atoms): 11 to 18 s each on 8 vCPUs (AMD EPYC).", "HSE06-D3(BJ) single point of a molecule in our DFT code, with a search for lower electronic states (17 atoms): 17 s on one H200.", "ωB97M-V single point of a molecule in our DFT code, with a search for lower electronic states (17 atoms): 19 s on one H200.", "HSE06-D3(BJ) single point in our DFT code, with a search for lower electronic states (122 atoms): 17 s on one H200.", "ωB97M-V single point in our DFT code, with a search for lower electronic states (122 atoms): 39 s on one H100.", "r²SCAN+rVV10 single point of a molecule in our DFT code, with a search for lower electronic states, 2 runs (49 atoms): 65 to 93 s each on 16 vCPUs (AMD EPYC, Intel Xeon 6975P-C).", "rev-vdW-DF2 single point of a molecule in our DFT code, with a search for lower electronic states (49 atoms): 77 s on 16 vCPUs (AMD EPYC).", "RPBE single point of a molecule in our DFT code, with a search for lower electronic states (49 atoms): 55 s on 16 vCPUs (Intel Xeon).", "HSE06-D3(BJ) single point of a molecule in our DFT code, with a search for lower electronic states (49 atoms): 437 s on 16 vCPUs (Intel Xeon).", "a run of our DFT code that needed more memory (49 atoms): 366 s on 16 vCPUs (Intel Xeon).", "ωB97M-V single point of a molecule in our DFT code, with a search for lower electronic states (49 atoms): 39 s on one H100.", "HSE06-D3(BJ) single point of a molecule in our DFT code, with a search for lower electronic states (3 atoms): 20 s on 8 vCPUs (AMD EPYC).", "ωB97M-V single point of a molecule in our DFT code, with a search for lower electronic states (3 atoms): 66 s on 8 vCPUs (AMD EPYC).", "r²SCAN+rVV10 single point of the bulk crystal in our DFT code, with a search for lower electronic states (40 atoms): 20 s on 16 vCPUs (AMD EPYC).", "rev-vdW-DF2 single point of the bulk crystal in our DFT code, with a search for lower electronic states (40 atoms): 20 s on 16 vCPUs (Intel Xeon).", "RPBE single point of the bulk crystal in our DFT code, with a search for lower electronic states (40 atoms): 14 s on 16 vCPUs (Intel Xeon).", "HSE06-D3(BJ) single point of the bulk crystal in our DFT code, with a search for lower electronic states (40 atoms): 23 s on one H100.", "ωB97M-V single point of the bulk crystal in our DFT code, with a search for lower electronic states (40 atoms): 45 s on one H200."]}